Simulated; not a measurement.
{"formula": "Y2MnCoSi2C", "space_group": "Cm", "property": "surface energy and work function", "of": {"face": "(1 0 0)", "terminations": ["Y, with C at 0.51 Å, Y at 1.06 Å and Si at 1.82 Å beneath it as cut", "Si, with Co at 0.47 Å beneath it as cut"]}, "method": {"name": "r²SCAN on a slab", "program": "dft", "known_error": "In our r²SCAN tests on four faces of Fe and Ni, work functions were 0.25 to 1.0 eV too low, and Fe's mean surface energy matched measurement; other magnets' are untested."}, "notes": ["The slab was started in the crystal's magnetic order, and no other was tried at the face.", "The surface stress is rough: in our test on one face of a metal, it went from 0.8 to 1.9 N/m with the mesh and the thickness.", "The moments are sizes, for each element's outermost atoms, however deep those lie. Each is within a sphere whose radius is about 0.4 of its atom's shortest bond, so a change in that bond at the face changes the value by that alone.", "The cut breaks 18.8 Y–Si (2.98 to 3.01 Å), 15.1 Y–Co (3.06 to 3.23 Å), 7.5 Y–Mn (3.20 to 3.25 Å), 7.5 Y–Y (3.65 Å), 3.8 Co–C (1.80 Å) and 3.8 Si–Si (2.59 Å) bonds per nm², for the two new faces together.", "The slab's two sides differ, so its energy and stress are their means, and any pair of numbers is in the order of the terminations.", "The slab is bare and stoichiometric. A learned potential (PET-OMat) chose its cut and starting positions, from which r²SCAN relaxed it, with its middle held. A reconstruction may have been missed, and no other thickness was tried.", "The remaining notes are on the crystal's structure and ground state.", "r²SCAN puts the magnetic metals Cr, Fe and Co too low in energy beside many of their compounds, so one that has been made can seem unstable, most of all where that element is among its competing phases.", "r²SCAN can give a metal moments that are too large, or that the real one lacks, and can choose the wrong order."], "values": {"mean_surface_energy_J_per_m2": 1.95, "work_function_eV": [2.78, 4.75], "mean_tensile_surface_stress_averaged_over_directions_N_per_m": 0.8, "outer_atoms_move_out_from_slab_middle_A": [{"Y": -0.07}, {"Si": -0.13}], "moment_within_spheres_of_topmost_atoms_μB": [{"Mn": 2.48, "Co": 0.61}, {"Mn": 1.76, "Co": 1.49}], "their_moment_within_spheres_in_the_crystal_μB": [{"Mn": 1.94, "Co": 0.58}, {"Mn": 1.94, "Co": 0.58}]}, "structure": {"cell": {"a": 10.651, "b": 3.894, "c": 6.822, "beta": 129.11}, "sites": [["Y", "2a", 0, 0, 0], ["Y", "2a", 0.1281, 0, 0.5897], ["Mn", "2a", 0.3651, 0, 0.2028], ["Co", "2a", 0.7659, 0, 0.3865], ["Si", "2a", 0.4076, 0, 0.5892], ["Si", "2a", 0.7091, 0, -0.0087], ["C", "2a", 0.5658, 0, 0.2949]], "relaxed_in": "r²SCAN", "starting_structure": "a calculated one from the Open Quantum Materials Database", "slab": {"atoms": 42, "thickness_A": 12.4, "surface_cell": {"a": 3.89, "b": 13.64, "gamma": 90.0}}}, "ground_state": {"method": "r²SCAN", "program": "dft", "energy_above_hull_meV_per_atom": 5, "magnetic_order": "antiferromagnetic"}, "notes_on_the_results": {"notes": ["Another cut of this face gives 1.97 J/m², as the mean of its two sides."]}, "run_times": {"this_property": ["The learned potential PET-OMat, first guess at the structure, which DFT may not use (14 atoms): 14 s on 4 vCPUs (Intel Xeon).", "The learned potential PET-OMat, screening and relaxations of candidate slabs, 3 runs (at most 96 atoms): from 30 s (1 face) to 5.6 min (14 faces) on 16 vCPUs (AMD EPYC), summing to 7.9 min.", "r²SCAN relaxation in a fixed cell, 5 runs (spin-polarised, cell with vacuum): from 85 s (14 atoms, 100 k-points, 6 steps) to 7.9 min (42 atoms, 30 k-points, 7 steps) on 16 vCPUs (Intel Xeon), summing to 17 min.", "r²SCAN single point, 8 runs (spin-polarised): from 79 s (14 atoms, 196 k-points, cell with vacuum) to 6.7 min (42 atoms, 56 k-points, cell with vacuum) on 16 vCPUs (Intel Xeon), summing to 26 min.", "Together these used 14 vCPU-hours.", "These runs were for 5 cuts of its faces together."]}}